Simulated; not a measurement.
{"title": "The residual resistivity of Al (fcc) with P on sites of Al, 12.0 for each 100 of all its sites", "composition, at.%": {"Al": 88.0, "P": 12.0}, "the perfect crystal": "Al (fcc), Fm-3m (225)", "series": ["The residual resistivity of Al (fcc) with P on sites of Al", "The residual resistivity of Al (fcc) with defects, about 12 for each 100 of all the crystal's sites", "The residual resistivity of metals with P on sites of the host, about 12 for each 100 of all the crystal's sites"], "method": "The Kubo–Greenwood formula, summed by our own script on the levels and velocities of plane-wave PAW DFT in VASP 6.6.1, in r²SCAN, PBEsol and LDA, all on structures that PBEsol relaxed at 400 eV on 2×2×2 k-points. Each method has one self-consistent run on each cell, on 8 other inequivalent k-points, at 400 eV, with a Gaussian smearing of 0.1 eV and the PBE PAW datasets Al and P. The runs have no spin, and no moments were tried. A periodic cell conducts perfectly by itself, so each one's conductivity, as a mean over directions, was summed with an added scattering rate η of 0.1 to 0.5 eV (a Lorentzian's half width), and fitted to 1/(ρ + aη) + cη. The result is the cells' mean ρ, and the extrapolation is our own. The atoms are at rest, so it leaves out phonons, as well as grain boundaries, surfaces, spin–orbit coupling and localisation beyond the cell.", "structures found by": "Three supercells of different shapes each had 208 Al sites. In each, 25 random Al atoms were replaced by P. Each cell was shaken and relaxed on the learned potential PET-MAD, and PBEsol then relaxed its atoms and its cell. The disorder is frozen in, and wasn't annealed. We didn't calculate whether the crystal would hold so much, or would hold it in this form, so a real film may instead have other defects, clusters or a second phase.", "our tests": "We compared about 680 of our results with about 3 defects for each 100 sites, in PBEsol, with the dilute limit by another method and program, which they needn't match exactly. In hosts with ample carriers, about 530 defects with no spin gave a median of 0.99 times that limit, with four fifths between 0.78 and 1.22 times, and all between 0.3 and 2.5. Another 70 weak scatterers, whose limit is under 5 µΩ·cm, gave 0.8 to 2.3 times, and 34 that were run with spin 0.2 to 1.9. In semimetals and other hosts with few carriers, 46 gave 0.1 to 3.3 times. That leaves out the cases that we call unresolved and ten whose guests lay in another place, and no larger amount was compared. The functionals share these errors, so their spread is no bound on them.", "lab check": "This method narrowly passed its lab check on crystals. r²SCAN (or PBEsol, for three with moments) was off by a factor of 1.32 on average, where our limit for passing is 1.35, against the measured residual resistivities of 21 crystals with 2 to 26% of vacancies or solutes. It gave 0.6 to 1.3 times the measured value, but 3.5 times for one nitride whose perfect crystal is unstable. It put in the right order all ten pairs that differ only in amount, and whose measured values differ by over 20%. None had interstitials or exchanged atoms, and none was of NiAl, TiN, Ru, Mo, Rh or Ir.", "results": {"r²SCAN": {"the residual resistivity, in µΩ·cm": 29.3, "the same from each cell alone, µΩ·cm": [28.2, 28.7, 30.9], "the same from η of 0.2 to 0.6 eV, µΩ·cm": 29.4, "the same for the perfect crystal, which should give zero, µΩ·cm": 0.0, "states at the Fermi level, per eV and atom": 0.37, "the perfect crystal's states there": 0.41}, "PBEsol": {"the residual resistivity, in µΩ·cm": 26.1, "the same from each cell alone, µΩ·cm": [25.3, 26.0, 27.1], "the same from η of 0.2 to 0.6 eV, µΩ·cm": 26.2, "the same for the perfect crystal, which should give zero, µΩ·cm": 0.1, "states at the Fermi level, per eV and atom": 0.39, "the perfect crystal's states there": 0.43}, "LDA": {"the residual resistivity, in µΩ·cm": 25.8, "the same from each cell alone, µΩ·cm": [25.0, 25.8, 26.6], "the same from η of 0.2 to 0.6 eV, µΩ·cm": 25.9, "the same for the perfect crystal, which should give zero, µΩ·cm": 0.1, "states at the Fermi level, per eV and atom": 0.39, "the perfect crystal's states there": 0.42}}, "the methods' range, as % of their mean": 13, "the resistivity over the number of defects for each 100 of all the sites, µΩ·cm": {"r²SCAN": 2.4, "PBEsol": 2.2, "LDA": 2.1}, "each element's rough share of the states at the Fermi level within the atoms' spheres, in r²SCAN, %": {"Al": 81, "P": 19}, "the relaxed cells, in PBEsol": {"density, g/cm³": 2.82, "the perfect crystal's density, g/cm³": 2.76, "swelling over the perfect crystal with as many sites, % by volume (unsure by 0.5 points or more)": -0.3, "the largest principal strain of any cell against the perfect crystal, at equal volumes, % (unsure by up to 2 points)": 1.4, "rms move of the atoms from their sites, Å": 0.21, "shortest and typical distance from an atom of the first element to the nearest of the second, Å": {"P–P": [3.09, 3.31], "P–Al": [2.42, 2.51], "Al–Al": [2.69, 2.77]}}, "the first cell": {"vectors, Å": [[3.99, -10.084, 9.891], [4.041, -8.053, -11.876], [14.206, 6.118, -0.031]], "atoms, Å": [["Al", 18.29, -3.95, -9.87], ["Al", 18.25, -5.96, -7.94], ["Al", 18.16, -7.97, -5.95], ["Al", 16.18, -12.01, -4.04], ["Al", 18.17, -9.98, -4.07], ["Al", 20.26, -7.92, -3.96], ["Al", 18.13, -12.03, -2.03], ["Al", 12.18, -6.07, -10.05], ["Al", 14.32, -3.98, -10.0], ["Al", 16.11, -1.88, -9.99], ["Al", 10.07, -9.99, -7.95], ["Al", 12.13, -8.0, -7.99], ["Al", 14.22, -6.04, -8.02], ["Al", 16.23, -3.97, -7.96], ["Al", 10.04, -11.97, -5.96], ["Al", 12.11, -10.01, -6.0], ["Al", 14.12, -8.0, -6.0], ["Al", 16.12, -6.02, -5.97], ["Al", 18.14, -4.07, -5.99], ["Al", 10.1, -14.02, -3.87], ["Al", 12.07, -12.01, -3.97], ["Al", 14.14, -10.0, -3.98], ["Al", 16.15, -7.98, -3.97], ["Al", 18.12, -5.97, -3.88], ["Al", 10.1, -15.99, -1.78], ["Al", 12.2, -14.04, -1.89], ["Al", 14.17, -12.07, -2.11], ["Al", 16.19, -10.0, -2.03], ["Al", 18.26, -8.08, -2.0], ["Al", 18.14, -10.01, 0.0], ["Al", 20.17, -8.05, 0.0], ["Al", 6.01, -8.09, -9.84], ["Al", 10.47, -3.85, -9.91], ["Al", 8.13, -7.9, -8.06], ["Al", 10.21, -5.92, -8.02], ["Al", 14.08, -2.03, -8.0], ["Al", 16.19, 0.05, -7.9], ["Al", 7.86, -9.97, -6.1], ["Al", 10.03, -8.03, -5.98], ["Al", 12.11, -5.96, -6.02], ["Al", 14.14, -3.99, -5.98], ["Al", 16.12, -2.02, -5.98], ["Al", 8.06, -11.94, -3.94], ["Al", 10.12, -10.02, -4.0], ["Al", 12.12, -8.01, -4.01], ["Al", 14.14, -6.0, -4.0], ["Al", 16.16, -4.02, -3.98], ["Al", 8.06, -13.99, -1.85], ["Al", 10.12, -12.09, -1.9], ["Al", 12.16, -10.01, -2.01], ["Al", 14.15, -7.99, -1.98], ["Al", 18.19, -4.01, -1.95], ["Al", 7.93, -16.13, -0.02], ["Al", 12.14, -12.01, -0.04], ["Al", 14.04, -9.96, 0.02], ["Al", 16.14, -8.02, 0.03], ["Al", 18.17, -5.98, -0.01], ["Al", 14.07, -12.09, 2.04], ["Al", 16.12, -10.1, 1.95], ["Al", 18.18, -7.98, 1.99], ["Al", 3.95, -8.08, -7.93], ["Al", 6.03, -6.18, -7.85], ["Al", 8.07, -4.09, -8.2], ["Al", 8.17, -5.96, -6.09], ["Al", 10.05, -3.98, -5.9], ["Al", 12.06, -2.02, -5.99], ["Al", 14.14, -0.04, -5.98], ["Al", 6.05, -10.13, -4.0], ["Al", 8.0, -8.09, -4.03], ["Al", 10.14, -6.04, -3.99], ["Al", 12.1, -3.97, -3.97], ["Al", 14.16, -2.0, -3.97], ["Al", 16.26, -0.06, -3.95], ["Al", 6.0, -12.08, -1.96], ["Al", 10.1, -8.05, -2.01], ["Al", 12.16, -6.0, -1.99], ["Al", 14.19, -4.06, -1.99], ["Al", 16.23, -2.05, -1.94], ["Al", 7.99, -11.98, -0.02], ["Al", 10.17, -10.05, 0.05], ["Al", 12.08, -8.0, 0.02], ["Al", 14.16, -6.01, 0.05], ["Al", 16.16, -4.01, 0.02], ["Al", 7.83, -14.11, 2.15], ["Al", 10.06, -12.12, 1.91], ["Al", 12.17, -10.04, 2.08], ["Al", 14.14, -8.05, 2.04], ["Al", 16.15, -6.0, 2.02], ["Al", 18.23, -3.88, 1.91], ["Al", 16.16, -8.1, 3.91], ["Al", 18.22, -5.99, 3.93], ["Al", 4.08, -6.13, -5.84], ["Al", 5.97, -4.06, -5.9], ["Al", 8.02, -2.08, -5.99], ["Al", 3.96, -8.19, -3.97], ["Al", 7.96, -3.9, -3.85], ["Al", 10.07, -2.08, -3.6], ["Al", 12.28, 0.03, -3.94], ["Al", 14.21, 2.04, -3.96], ["Al", 6.03, -8.25, -2.01], ["Al", 7.93, -6.21, -2.03], ["Al", 12.24, -2.02, -1.94], ["Al", 14.27, 0.02, -2.0], ["Al", 6.0, -10.06, 0.02], ["Al", 8.05, -8.08, -0.03], ["Al", 10.11, -6.02, -0.04], ["Al", 12.12, -4.0, -0.02], ["Al", 14.19, -2.0, 0.03], ["Al", 16.2, 0.08, -0.05], ["Al", 5.99, -12.09, 1.97], ["Al", 8.06, -10.02, 1.97], ["Al", 10.07, -8.01, 2.01], ["Al", 12.13, -5.98, 2.01], ["Al", 14.15, -4.0, 2.06], ["Al", 16.19, -1.99, 2.0], ["Al", 8.02, -11.98, 3.9], ["Al", 10.07, -10.07, 3.95], ["Al", 12.09, -7.96, 3.96], ["Al", 14.09, -6.0, 4.13], ["Al", 16.33, -4.01, 4.0], ["Al", 14.11, -8.14, 5.94], ["Al", 16.22, -6.13, 5.88], ["Al", 3.79, -3.88, -4.14], ["Al", 5.95, -2.03, -3.95], ["Al", 12.08, -9.95, 5.8], ["Al", 4.43, -5.95, -2.52], ["Al", 12.19, 2.06, -1.98], ["Al", 14.23, 4.1, -2.0], ["Al", 6.11, -5.93, -0.03], ["Al", 8.1, -3.86, -0.22], ["Al", 12.26, 0.02, 0.0], ["Al", 14.19, 2.08, -0.04], ["Al", 6.05, -8.01, 1.93], ["Al", 8.11, -5.96, 1.9], ["Al", 10.1, -4.04, 2.0], ["Al", 12.13, -1.98, 1.99], ["Al", 14.22, 0.05, 1.98], ["Al", 5.99, -10.03, 3.96], ["Al", 8.04, -7.97, 3.95], ["Al", 10.1, -6.05, 4.06], ["Al", 12.09, -3.99, 4.0], ["Al", 14.17, -1.94, 3.97], ["Al", 16.24, 0.11, 3.95], ["Al", 5.91, -11.97, 5.93], ["Al", 7.95, -10.01, 5.93], ["Al", 16.33, -1.76, 5.92], ["Al", 12.02, -7.97, 7.79], ["Al", 14.27, -6.02, 7.94], ["Al", 16.24, -4.15, 7.76], ["Al", 2.03, -4.08, -1.99], ["Al", 3.95, -1.92, -2.0], ["Al", 5.98, 0.05, -1.89], ["Al", 3.96, -4.0, 0.01], ["Al", 6.09, -1.97, -0.06], ["Al", 8.37, -0.16, -0.36], ["Al", 10.16, 1.92, -0.14], ["Al", 4.02, -6.06, 1.92], ["Al", 6.03, -3.99, 1.93], ["Al", 8.05, -1.94, 1.91], ["Al", 10.13, 0.02, 1.89], ["Al", 12.16, 2.07, 1.91], ["Al", 4.05, -8.01, 3.94], ["Al", 6.06, -5.98, 3.91], ["Al", 8.05, -3.94, 3.89], ["Al", 10.08, -1.95, 3.92], ["Al", 12.16, 0.06, 3.89], ["Al", 6.04, -7.91, 5.94], ["Al", 8.05, -5.94, 5.93], ["Al", 10.06, -3.96, 5.9], ["Al", 12.07, -1.94, 5.9], ["Al", 5.96, -9.96, 7.97], ["Al", 8.0, -7.96, 7.93], ["Al", 10.11, -6.03, 7.82], ["Al", 2.02, -1.99, -0.02], ["Al", 3.99, 0.09, 0.03], ["Al", 6.16, 2.12, -0.03], ["Al", 1.98, -4.05, 1.95], ["Al", 4.09, -1.94, 1.88], ["Al", 6.11, 0.09, 1.87], ["Al", 4.04, -4.02, 3.91], ["Al", 4.06, -5.89, 5.96], ["Al", 4.03, -7.91, 8.05], ["Al", 18.24, -1.92, -11.88], ["P", 16.7, -14.21, -1.97], ["P", 20.16, -10.38, -2.51], ["P", 15.77, -11.7, -0.17], ["P", 8.27, -5.93, -10.16], ["P", 6.34, -10.23, -8.24], ["P", 12.55, -4.17, -8.15], ["P", 5.66, -12.18, -5.75], ["P", 16.34, -6.32, -1.87], ["P", 9.68, -14.31, 0.53], ["P", 5.52, -8.33, -5.94], ["P", 8.5, -10.08, -1.94], ["P", 10.24, -0.33, -5.36], ["P", 6.63, -5.93, -4.17], ["P", 9.61, -4.43, -2.09], ["P", 4.1, -9.58, 6.11], ["P", 16.02, 1.76, -5.76], ["P", 5.68, -3.92, -1.83], ["P", 7.88, -1.6, -2.41], ["P", 10.68, -0.01, -1.92], ["P", 4.07, -7.37, -0.46], ["P", 10.13, -2.17, 0.34], ["P", 9.94, -8.41, 6.08], ["P", 12.38, -5.91, 6.31], ["P", 14.7, -3.59, 5.85], ["P", 12.47, 4.12, 0.19]]}, "run_times": ["relaxations with the learned potential PET-MAD, and not DFT, 4 runs (208 atoms): 49 to 748 s each on 4 vCPUs (AMD EPYC, Intel Xeon).", "PBEsol relaxation, in VASP, 6 runs (208 atoms): 243 to 3,131 s each on 32 vCPUs (AMD EPYC, Intel Xeon).", "r²SCAN single point with optical matrix elements, in VASP, 6 runs (208 atoms): 614 to 1,977 s each on 32 vCPUs (AMD EPYC, Intel Xeon).", "PBEsol single point with optical matrix elements, in VASP, 6 runs (208 atoms): 307 to 621 s each on 32 vCPUs (AMD EPYC, Intel Xeon).", "LDA single point with optical matrix elements, in VASP, 6 runs (208 atoms): 200 to 846 s each on 32 vCPUs (AMD EPYC, Intel Xeon)."]}